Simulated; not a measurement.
{"material": "amorphous SiO₂/largely crystalline HfO₂ with an oxide layer of 75% Dy and 25% La", "family": "dipole layers between amorphous silica and largely crystalline hafnia", "design": {"dopant": "La", "codopant": "Dy", "share": 75}, "added_cations_1e14_per_cm2": {"Dy": 5.44, "La": 1.81}, "method": "Learned potentials made this structure. NEP89 quenched the two films, and PET-MAD relaxed them, and then, with every mass set to 25 u, melted the middle of the stack at 5000 K, held it at 3200 K for 4.5 ps, cooled it to 1400 K in 9 ps and then to 100 K, and relaxed it. r²SCAN in our DFT code at 500 eV (PAW, Γ point, dipole correction) then relaxed it for up to 12 steps, towards 0.12 eV/Å. Atoms tagged 0 stayed where the potentials put them, and those tagged 2 moved as one body. The undoped stacks' and crystalline oxides' values were calculated beforehand in our DFT code, with the same PAW files. A threshold shift is the vacuum step of a blank, which is the same stack with a layer of HfO₂, less this stack's. The learned potential is poor for open 4f shells, so it melted Y in place of Dy, and only the DFT relaxation tells the two apart. There Dy is trivalent, with its 4f electrons held in the core, so their levels are left out of the gap.", "check_against_measurements": "This method missed its check: for six elements, differences between mean shifts were 0.32 V off, where 0.25 was allowed and predicting no change gives 0.44. That supports a large change's direction, and not its size. The other quantities are unchecked. Measured with Dy alone, in other stacks: about −0.25 V from a 1 nm cap, of which an unknown share reached the interface (Van Elshocht et al., Journal of Vacuum Science and Technology B 27, 209, 2009).", "limits": "There is no silicon channel, gate metal or fixed charge, and the layer was put at the interface by hand. The potentials have no explicit long-range electrostatics. PET-MAD's energies favour large dipoles more than r²SCAN's do, so it probably exaggerates differences between layers. The slab's free faces can set its gap. The melt's height is fixed by an assumed volume for each oxide, which the added thickness mostly repeats.", "note": "This is one small glass. Its step scatters from glass to glass by 0.6 to 1.2 V, depending on the layer, so only the mean of many is a prediction. A state's shares are as our DFT code divides it among the atoms, and another division would give other shares.", "caution": "Some of these results are doubtful; see the notes after them.", "zero_of_the_shifts": "The blank only adds HfO₂ to HfO₂, which should shift nothing, yet its vacuum step lies 0.26 ± 0.05 V from that of the stack with no layer, for an unknown cause. So the zero of these shifts is unsure by about that much, and those from the blank were mostly more negative than the measured ones.", "threshold_shift_of_all_cells_V": {"mean": -0.403, "standard_error": 0.076, "cells": 128, "mean_from_the_stack_with_no_layer": -0.138}, "r2SCAN": {"vacuum_step_hafnia_less_silica_eV": -0.381, "slab_gap_eV": 4.186, "highest_filled_state_shares": {"O": 0.95, "Si": 0.0, "Hf": 0.03, "La": 0.0, "Dy": 0.01}, "lowest_empty_state_shares": {"O": 0.61, "Si": 0.07, "Hf": 0.03, "La": 0.14, "Dy": 0.14}, "threshold_shift_V": -0.909, "largest_force_left_eV_per_angstrom": 1.872, "dopants": {"Dy": {"effective_coordination_number": 5.63, "oxygen_bond_angstrom": 2.282, "share_of_its_oxygens_on_Si": 0.34, "share_of_its_oxygens_on_Hf": 0.72}, "La": {"effective_coordination_number": 4.19, "oxygen_bond_angstrom": 2.363, "share_of_its_oxygens_on_Si": 0.38, "share_of_its_oxygens_on_Hf": 0.62}}, "Si_O_Si_bridges": 43, "oxygens_on_one_Si": 10, "O_O_bonds": 0}, "structure_from_the_learned_potentials": {"cell_angstrom": [10.5, 10.5, 29.0], "elements": "O O O Si O Si Si Si Si O O O Si O O Si O O Si O Si O O Si O Si O Si O Si O O O O O Si O O Si O Si O O O O O O Si O O O O O O O Si O Si Si Si Si O Si O O O O O Si O O O O Hf O Hf Hf O O O O O O O O O Hf Hf O O O Hf O Hf O O O O Hf O Hf O O O Hf O Hf Hf O O O O Hf Hf Hf O Hf Hf O Hf O O O Hf Hf Hf O O O Hf O Hf O O O O O O O O Hf O O O O O O La Dy O O O Dy Dy La O O O O O Dy Dy Dy O", "tags": "10100111100101111100001100001000111111010101001000010001111010110101010022122122122221112121112222212211211121221221111211112212122111212111122211111111111111111111", "positions_angstrom": [[2.943, 5.468, 9.97], [8.64, 5.703, 7.389], [1.823, 9.709, 8.977], [5.654, 4.928, 6.58], [6.681, 10.021, 8.689], [5.442, 0.488, 8.652], [7.988, 6.729, 15.879], [3.874, 6.626, 10.559], [1.672, 4.845, 9.12], [6.353, 4.644, 8.026], [8.553, 8.902, 7.271], [3.133, 4.623, 16.165], [1.719, 0.686, 8.37], [7.612, 0.652, 11.492], [7.421, 5.923, 11.545], [9.182, 0.443, 10.958], [4.286, 9.855, 8.398], [9.763, 1.933, 10.707], [2.967, 1.622, 5.801], [2.766, 3.223, 5.49], [8.082, 9.222, 8.768], [2.188, 3.916, 7.859], [7.737, 7.884, 9.709], [0.794, 2.499, 10.817], [8.873, 7.211, 5.242], [7.969, 4.474, 8.236], [9.904, 9.843, 5.23], [2.728, 4.519, 6.444], [0.518, 5.154, 14.78], [0.227, 0.651, 5.771], [0.451, 7.987, 6.612], [4.494, 1.259, 5.308], [6.735, 3.2, 11.394], [9.131, 10.144, 9.536], [8.396, 4.418, 9.752], [3.116, 8.806, 8.784], [1.614, 1.645, 9.669], [6.187, 8.216, 11.921], [8.563, 2.838, 5.848], [1.37, 2.465, 12.316], [8.208, 5.837, 5.819], [5.38, 1.269, 10.071], [2.876, 1.287, 7.395], [5.31, 1.34, 12.622], [8.455, 3.114, 7.462], [5.592, 3.574, 5.714], [5.407, 6.54, 10.016], [9.53, 8.482, 6.058], [0.432, 0.506, 7.387], [6.58, 5.996, 5.771], [1.726, 0.815, 5.109], [3.947, 6.745, 12.201], [4.114, 5.325, 6.705], [0.811, 6.047, 8.398], [7.326, 1.817, 5.433], [6.728, 7.154, 10.74], [4.026, 9.448, 12.929], [4.51, 0.386, 13.673], [4.785, 7.992, 12.847], [1.43, 6.865, 7.146], [6.295, 1.626, 11.374], [1.761, 5.754, 5.995], [7.913, 4.331, 11.298], [0.803, 4.038, 10.195], [8.563, 4.352, 5.163], [5.37, 7.609, 14.274], [5.712, 1.647, 7.547], [3.376, 8.117, 10.213], [5.797, 2.002, 5.976], [10.118, 10.082, 11.91], [2.737, 7.598, 7.776], [9.898, 2.016, 5.467], [8.193, 3.088, 22.078], [9.667, 10.087, 23.462], [4.121, 10.398, 17.925], [9.668, 3.088, 23.462], [1.829, 8.337, 22.359], [7.532, 8.28, 16.335], [0.462, 4.836, 23.83], [2.942, 6.587, 22.074], [9.084, 4.178, 12.346], [5.663, 6.589, 21.881], [8.521, 1.339, 23.891], [3.27, 4.838, 23.889], [8.191, 6.591, 22.078], [1.435, 6.392, 17.989], [5.416, 3.045, 19.76], [2.782, 1.347, 18.674], [0.462, 8.338, 23.833], [6.86, 8.531, 20.248], [5.662, 10.088, 21.881], [5.338, 10.069, 19.826], [1.558, 3.027, 18.221], [0.373, 6.523, 19.756], [0.416, 3.087, 21.874], [5.711, 1.337, 23.837], [2.945, 3.088, 22.074], [8.522, 8.34, 23.891], [4.416, 3.086, 23.464], [4.237, 4.733, 19.781], [7.08, 1.339, 22.366], [3.269, 1.338, 23.888], [6.641, 2.811, 18.119], [1.502, 10.271, 18.247], [7.081, 4.838, 22.364], [4.101, 2.8, 18.006], [5.406, 6.486, 19.736], [0.206, 10.034, 19.753], [0.413, 10.086, 21.875], [6.74, 4.724, 20.159], [0.414, 6.588, 21.876], [8.523, 4.84, 23.89], [7.889, 8.474, 18.485], [7.078, 8.339, 22.368], [1.832, 4.836, 22.359], [1.554, 1.351, 20.274], [2.874, 4.671, 18.209], [9.699, 0.106, 16.153], [6.825, 5.611, 16.083], [4.413, 10.087, 23.465], [1.547, 8.333, 20.165], [6.807, 1.358, 20.258], [6.949, 6.705, 18.485], [0.894, 6.993, 15.805], [1.83, 1.338, 22.358], [9.667, 6.588, 23.462], [4.351, 8.316, 19.763], [5.711, 4.837, 23.835], [6.66, 10.194, 18.275], [4.414, 6.586, 23.465], [5.666, 3.087, 21.88], [8.138, 1.386, 18.652], [9.264, 10.155, 18.196], [3.236, 1.081, 14.325], [3.269, 8.338, 23.887], [9.571, 8.111, 19.55], [0.462, 1.338, 23.83], [9.6, 1.314, 20.076], [4.22, 6.422, 17.985], [9.314, 2.946, 18.167], [0.15, 3.145, 19.717], [2.941, 10.088, 22.075], [8.19, 10.089, 22.078], [5.71, 8.338, 23.84], [5.654, 0.004, 14.787], [0.784, 7.61, 13.8], [0.576, 1.266, 15.386], [1.026, 9.88, 13.606], [7.314, 9.04, 14.184], [7.918, 1.086, 16.518], [9.591, 4.997, 19.65], [8.36, 6.983, 14.303], [4.576, 6.234, 15.861], [9.925, 5.979, 13.161], [1.712, 3.055, 14.626], [2.792, 7.608, 15.972], [9.27, 6.334, 16.806], [0.245, 8.839, 16.163], [9.109, 10.05, 14.381], [4.232, 1.308, 20.12], [7.985, 4.73, 18.115], [5.698, 1.082, 16.73], [2.83, 8.394, 18.131], [1.605, 4.82, 20.17]]}, "structure_after_r2SCAN": {"cell_angstrom": [10.5, 10.5, 29.0], "elements": "O O O Si O Si Si Si Si O O O Si O O Si O O Si O Si O O Si O Si O Si O Si O O O O O Si O O Si O Si O O O O O O Si O O O O O O O Si O Si Si Si Si O Si O O O O O Si O O O O Hf O Hf Hf O O O O O O O O O Hf Hf O O O Hf O Hf O O O O Hf O Hf O O O Hf O Hf Hf O O O O Hf Hf Hf O Hf Hf O Hf O O O Hf Hf Hf O O O Hf O Hf O O O O O O O O Hf O O O O O O La Dy O O O Dy Dy La O O O O O Dy Dy Dy O", "tags": "10100111100101111100001100001000111111010101001000010001111010110101010022122122122221112121112222212211211121221221111211112212122111212111122211111111111111111111", "positions_angstrom": [[2.948, 5.476, 9.969], [8.64, 5.703, 7.389], [1.832, 9.722, 9.011], [5.654, 4.928, 6.58], [6.681, 10.021, 8.689], [5.424, 0.459, 8.62], [8.55, 5.933, 15.547], [3.911, 6.637, 10.525], [1.686, 4.856, 9.108], [6.353, 4.644, 8.026], [8.553, 8.902, 7.271], [3.678, 3.943, 15.9], [1.719, 0.686, 8.37], [7.646, 0.707, 11.357], [7.283, 5.82, 11.441], [9.212, 0.401, 10.933], [4.287, 9.805, 8.32], [9.868, 1.862, 10.708], [2.967, 1.622, 5.801], [2.766, 3.223, 5.49], [8.082, 9.222, 8.768], [2.188, 3.916, 7.859], [7.768, 7.848, 9.649], [0.842, 2.519, 10.782], [8.873, 7.211, 5.242], [7.969, 4.474, 8.236], [9.904, 9.843, 5.23], [2.728, 4.519, 6.444], [1.018, 4.323, 14.734], [0.227, 0.651, 5.771], [0.451, 7.987, 6.612], [4.494, 1.259, 5.308], [6.549, 3.162, 11.301], [9.148, 10.149, 9.484], [8.373, 4.347, 9.747], [3.113, 8.799, 8.788], [1.688, 1.676, 9.654], [6.312, 8.132, 11.864], [8.563, 2.838, 5.848], [1.394, 2.761, 12.278], [8.208, 5.837, 5.819], [5.292, 1.203, 10.042], [2.876, 1.287, 7.395], [5.34, 1.126, 12.544], [8.455, 3.114, 7.462], [5.592, 3.574, 5.714], [5.387, 6.631, 9.874], [9.53, 8.482, 6.058], [0.432, 0.506, 7.387], [6.58, 5.996, 5.771], [1.726, 0.815, 5.109], [4.077, 6.678, 12.15], [4.114, 5.325, 6.705], [0.811, 6.047, 8.398], [7.326, 1.817, 5.433], [6.741, 7.102, 10.639], [4.256, 9.195, 13.141], [5.075, 0.036, 13.709], [5.04, 7.767, 12.903], [1.43, 6.865, 7.146], [6.271, 1.559, 11.302], [1.761, 5.754, 5.995], [7.788, 4.244, 11.268], [0.766, 4.074, 10.175], [8.563, 4.352, 5.163], [5.776, 7.136, 14.151], [5.712, 1.647, 7.547], [3.332, 8.115, 10.231], [5.797, 2.002, 5.976], [10.094, 9.962, 11.842], [2.737, 7.598, 7.776], [9.898, 2.016, 5.467], [8.774, 2.365, 21.762], [10.248, 9.364, 23.146], [4.699, 9.703, 17.634], [10.25, 2.364, 23.146], [2.411, 7.614, 22.043], [8.038, 7.466, 16.036], [1.044, 4.112, 23.514], [3.524, 5.864, 21.759], [8.89, 3.919, 12.326], [6.245, 5.866, 21.565], [9.103, 0.615, 23.575], [3.852, 4.114, 23.573], [8.772, 5.867, 21.763], [1.991, 5.654, 17.696], [6.003, 2.343, 19.464], [3.377, 0.656, 18.355], [1.043, 7.615, 23.517], [7.433, 7.815, 19.936], [6.244, 9.364, 21.566], [5.925, 9.364, 19.503], [2.116, 2.31, 17.839], [0.916, 5.81, 19.447], [0.998, 2.363, 21.558], [6.292, 0.614, 23.522], [3.526, 2.364, 21.758], [9.104, 7.616, 23.575], [4.998, 2.363, 23.149], [4.829, 4.056, 19.551], [7.661, 0.615, 22.05], [3.851, 0.615, 23.572], [7.205, 2.059, 17.791], [2.019, 9.628, 17.877], [7.663, 4.115, 22.049], [4.657, 2.181, 17.798], [5.971, 5.807, 19.443], [0.789, 9.315, 19.446], [0.995, 9.363, 21.56], [7.342, 3.977, 19.837], [0.996, 5.865, 21.56], [9.104, 4.117, 23.574], [8.443, 7.738, 18.164], [7.659, 7.616, 22.052], [2.413, 4.112, 22.043], [2.154, 0.635, 19.947], [3.449, 3.989, 18.007], [10.426, -0.685, 15.959], [7.36, 4.845, 15.755], [4.995, 9.364, 23.15], [2.125, 7.629, 19.817], [7.387, 0.633, 19.94], [7.494, 5.971, 18.194], [1.45, 6.216, 15.594], [2.412, 0.614, 22.043], [10.248, 5.865, 23.146], [4.922, 7.62, 19.422], [6.293, 4.113, 23.519], [7.243, 9.451, 17.939], [4.996, 5.863, 23.149], [6.247, 2.363, 21.565], [8.735, 0.654, 18.327], [9.832, 9.387, 17.967], [4.335, 0.777, 14.865], [3.85, 7.614, 23.571], [10.116, 7.354, 19.268], [1.043, 0.615, 23.514], [10.192, 0.595, 19.768], [4.763, 5.71, 17.708], [9.894, 2.224, 17.867], [0.73, 2.419, 19.39], [3.523, 9.364, 21.759], [8.772, 9.365, 21.762], [6.291, 7.614, 23.524], [6.461, -0.505, 14.349], [1.25, 6.781, 13.527], [1.32, 0.307, 14.923], [1.254, 9.064, 13.134], [7.881, 8.268, 13.958], [8.664, 0.33, 16.234], [10.175, 4.267, 19.325], [8.997, 6.205, 14.008], [5.146, 5.524, 15.61], [10.646, 4.967, 12.917], [2.283, 2.422, 14.714], [3.339, 6.878, 15.7], [9.786, 5.555, 16.544], [0.778, 7.97, 16.105], [9.779, 9.093, 14.271], [4.814, 0.596, 19.81], [8.532, 3.988, 17.813], [6.283, 0.443, 16.425], [3.382, 7.723, 17.8], [2.194, 4.083, 19.842]]}, "notes_on_the_results": {"known_limit": "Where our DFT code holds a lanthanide's 4f shell in the core, it uses pslibrary's PAW files with an added f projector. That projector was set by agreement with VASP, so a repeat in VASP isn't wholly independent. "}, "run_times": ["melt and quench of 2 cells with the learned potential PET-MAD, 64 runs (164 atoms): 2,496 to 7,906 s each on 4 vCPUs (AMD EPYC, Intel Xeon).", "r²SCAN relaxation in our DFT code, 128 runs (164 atoms): 144 to 1,318 s each on 16 vCPUs (AMD EPYC, Intel Xeon).", "HSE06 single point in our DFT code, 4 runs (164 atoms): 440 to 667 s each on 16 vCPUs (AMD EPYC)."]}